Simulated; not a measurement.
{"formula": "NaLu(SO4)2", "space_group": "P2_1/m", "property": "relaxed structure and formation energy", "method": {"name": "r²SCAN", "program": "dft", "known_error": "On oxides and halides in our tests, it missed measured formation enthalpies by 0.07 eV per atom and volumes by 1% on average. Its competing phases and elements may have used any of our builds. Put on one zero, their energies agreed within 0.13 meV per atom in nine of ten, but about one magnetic run in fifty ended in another state."}, "notes": ["A learned potential took the relaxation's first steps, and DFT finished it. No distortion of lower symmetry was looked for, except any that an order of spins or orbitals brings, so the crystal may be unstable against one.", "The hull is built from a list of measured and predicted phases of these elements, in the same method. Most of those were relaxed by a learned potential and then loosely by DFT, which in a few left the potential's cell as it was.", "A label such as S1 counts that element's sites, in the structure's order.", "The gap in r²SCAN is typically 20 to 30% too narrow, by our tests."], "structure": {"cell": {"a": 4.637, "b": 6.8, "c": 9.552, "beta": 97.32}, "sites": [["Na", "2e", 0.1222, 0.25, 0.3511], ["Lu", "2e", 0.1451, 0.25, 0.8216], ["S", "2e", 0.6383, 0.25, 0.072], ["S", "2e", 0.6598, 0.25, 0.5941], ["O", "2e", 0.3173, 0.25, 0.06], ["O", "2e", 0.3542, 0.25, 0.6256], ["O", "2e", 0.6617, 0.25, 0.4426], ["O", "2e", 0.709, 0.25, 0.9232], ["O", "4f", 0.1831, 0.5784, 0.3349], ["O", "4f", 0.2395, 0.5749, 0.8523]], "relaxed_in": "r²SCAN", "before_relaxation": {"source": "a guess, made by putting other elements into another crystal's structure, and relaxing or resizing it with learned potentials", "space_group": "P2_1/m", "cell": {"a": 4.668, "b": 6.704, "c": 9.733, "beta": 97.28}, "sites": [["Na", "2e", 0.1024, 0.25, 0.3565], ["Lu", "2e", 0.1367, 0.25, 0.8239], ["S", "2e", 0.6349, 0.25, 0.0718], ["S", "2e", 0.6501, 0.25, 0.6019], ["O", "2e", 0.316, 0.25, 0.0563], ["O", "2e", 0.3467, 0.25, 0.6329], ["O", "2e", 0.6519, 0.25, 0.4531], ["O", "2e", 0.7155, 0.25, 0.9281], ["O", "4f", 0.1936, 0.5762, 0.3284], ["O", "4f", 0.2474, 0.5732, 0.8513]]}}, "values": {"formation_energy_eV_per_atom": -2.217, "energy_above_hull_meV_per_atom": 0, "cohesive_energy_eV_per_atom": 5.05, "band_gap_eV": 6.63, "gap_is_direct": false, "least_direct_gap_eV": 6.74, "density_g_per_cm3": 4.34, "volume_Å3_per_atom": 12.45, "magnetic_order": "none", "dimensions_of_bonding": 3, "is_polar": false, "nearest_neighbours_Å": {"S–O": 1.45, "Lu–O": 2.22, "Na–O": 2.26}, "neighbours": {"Na": "8 O (7 at 2.26 to 2.70 and 1 at 3.03 Å)", "Lu": "8 O (7 at 2.22 to 2.35 and 1 at 2.67 Å)", "S1 and S2": "4 O at 1.45 to 1.50 Å", "O1": "1 S at 1.48 Å, 1 Lu at 2.31 Å and 1 Na at 3.03 Å", "O2 and O6": "1 S at 1.47 to 1.49 Å, 1 Lu at 2.22 to 2.26 Å and 1 Na at 2.68 to 2.70 Å", "O3": "1 S at 1.45 Å and 2 Na at 2.41 and 2.54 Å", "O4": "1 S at 1.50 Å and 2 Lu at 2.35 and 2.67 Å", "O5": "1 S at 1.49 Å, 1 Na at 2.26 Å and 1 Lu at 2.31 Å"}, "shortest_distances_of_other_pairs_Å": {"Lu–S": 2.92, "Na–S": 3.18, "Na–Lu": 3.91}, "lowest_mixture_of_other_formulas": [{"formula": "Lu2(SO4)3", "space_group": "R-3c", "share_of_atoms": 0.708, "formation_energy_eV_per_atom": -2.295, "structure_is_from": "the Materials Project"}, {"formula": "Na2SO4", "space_group": "Fddd", "share_of_atoms": 0.292, "formation_energy_eV_per_atom": -1.969, "structure_is_from": "the Materials Project"}], "energy_above_that_mixture_meV_per_atom": -17}, "notes_on_the_results": {"notes": ["Through its 8 O, Na shares edges with 2 Lu and 2 S, and corners with 2 Na, 2 Lu and 4 S. Through its 8 O, Lu shares edges with 2 Na and 2 S, and corners with 2 Na, 2 Lu and 4 S. Through its 4 O, S1 shares edges with 1 Na and 1 Lu, and corners with 1 Na and 3 Lu. Through its 4 O, S2 shares edges with 1 Na and 1 Lu, and corners with 3 Na and 1 Lu.", "The formation energy is relative to bcc Na, hcp Lu (ferromagnetic in r²SCAN, unlike the real metal; the moments lower that metal by about 25 meV per Lu atom), orthorhombic S₈ and O₂ molecules.", "Another structure of this formula, one built by analogy with a form of NaNdS₂O₈, in space group P-1, lies 14 meV per atom above the crystal.", "No moments survive from a start with parallel spins.", "The band gap is indirect, from the zone-boundary point k = (0.5, 0, 0) to Γ. The least direct gap lies at Γ. Here k is in the reciprocal axes of the conventional cell."]}, "run_times": {"relaxation_and_ground_state": ["The learned potential PET-MAD, first guess at the structure, which DFT may not use (24 atoms): 15 s on 4 vCPUs (AMD EPYC).", "r²SCAN single point (24 atoms, 30 k-points, spin-polarised): 32 s on 4 vCPUs (Intel Xeon).", "r²SCAN single point (24 atoms, 126 k-points): 16 s on 16 vCPUs (Intel Xeon).", "r²SCAN relaxation (24 atoms, 30 k-points, 7 steps): 17 s on 16 vCPUs (Intel Xeon).", "r²SCAN single point with band energies, 2 runs (24 atoms, 30 k-points): 13 s (bands at 91 k-points) and 13 s (bands at 42 k-points) on 16 vCPUs (Intel Xeon).", "Together these used 19 vCPU-minutes."]}}